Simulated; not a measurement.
{"film": "hydrogenated amorphous silicon carbonitride (SiCN:H) with 21% H", "gas": "CO₂", "method": "Plane-wave PAW DFT in VASP 6.6.1, at Γ, in fixed periodic cells with one neutral molecule or atom of the gas. The learned potential PET-MAD-S 1.6, with D3, proposed the sites and paths, and chose the optimiser's steps. Any structure here was then relaxed on r²SCAN+rVV10's own forces, with a cutoff of 400 eV and VASP's standard PAW datasets for most non-metals. Those settings also gave the vibrations, and leave multiple bonds such as N₂'s about 1% too long. Energies are single points at those structures, with more accurate datasets and a cutoff of 600 eV, in r²SCAN+rVV10, rev-vdW-DF2, PBE0-D3(BJ) and r²SCAN. The last lacks long-range dispersion, and any of them may prefer another site or path than the first's. Spin is assumed to be absent. Energies have no zero-point or thermal term, unless they say so.", "cells": "The film is modelled by 5 periodic cells, with no surface, which were chosen from 12 for a low energy and a wide gap. Each was built from chosen groups, with no dangling bond, by Wooten, Winer and Weaire's bond switching on our own rough springs, at a chosen 2.35 g/cm³, so its chemistry is assumed, and a deposited film has more defects. The learned potential PET-MAD-S 1.6 then relaxed each, with or without a brief anneal, and kept whichever of 60 or more local disturbances lowered it, and r²SCAN+rVV10 relaxed it to zero stress. Relaxing them broke a few bonds in four of the five, so their gaps may be those of defects. This case tried 5 of them, with their atoms relaxed again in VASP.", "check_against_measurements": "This case has no verdict of its own. r²SCAN+rVV10's medians, with zero-point energy, were compared with measurements by marks that were set beforehand. Plain, melt-quenched amorphous SiO₂ passes, against silica glass. For He, Ne, H₂, O₂, Ar and N₂ the barriers to diffusion are off by 0.11 eV (14%) on average, and the permeabilities, at 200 to 1,000 °C, by a factor of 5. With Kr too, the permeabilities' activation energies are off by 0.16 eV (19%). Ar's barriers are too high, and O₂'s and N₂'s too low. SiO₂ of ordinary density that was built by bond switching is too open: its permeabilities are about 30 times too high, and their activation energies just miss their mark of 25%. A looser set of four barriers to diffusion, whose real films may differ from these cells, is off by 44%, and misses its mark of 35%. He's in amorphous ZrSiO₄ is within 1%, and water's is too low by under 10% in SiO₂ and by about a quarter in porous SiCOH, but H₂'s in hydrogenated carbon is six times too high. Against membranes that probably have pores or defects, with no mark, the activation energies of He and H₂ in SiC:H are six to eight times too high, and in the most methylated SiCOH, He's is about 20% too high and CO₂'s a third of the measured one. So a deposited film may pass a gas far more easily than these cells do.", "known_errors": "These are of the barrier to permeation in r²SCAN+rVV10, with percentages of the values' mean size. A case's cells scatter by 0.42 eV (37%) on average, as a standard deviation, so a median of five is itself rough. In cells of 22 films, nearly all of light elements, eight k-points or single points in a second code (our DFT code) each moved it by under 0.01 eV (under 1%) on average. Relaxing at the final settings moved it by 0.02 eV (1%), mostly through one cell that fell by a fifth. In the learned potential, eight copies of the cell with one molecule lowered it by 0.04 eV (3%) on average, and by up to 0.12 eV, in the 20 that converged. A harder search from another seed gave the same value, to 0.03 eV, in 24 of 28 cells, a lower one in two, a higher one in one, and no path in one. ", "film_alone": {"atoms_in_a_cell": {"Si": 46, "N": 32, "C": 26, "H": 28}, "density_g_per_cm3": 2.45, "median_gap_at_Γ_eV": {"r²SCAN+rVV10": 1.91, "rev-vdW-DF2": 1.65, "PBE0-D3(BJ)": 3.42, "r²SCAN": 1.92}}, "definitions": "A cell's path is the lowest that was found on which the gas can go on without end, in any one direction, through the periodic film. A window is a narrow place between two voids, and a top is a maximum of the energy along a path. The barrier to permeation is the highest top's energy minus the free gas's, and is negative where the whole path lies below that. The barrier to diffusion is that top's energy minus the cell's lowest site's, for a gas that has come to equilibrium among the sites. The gas has to stay whole, with no new covalent bond, though it may bind to a metal's ion, and H₂O, NH₃, HF and H₂ to any cation. Nothing here includes pinholes, cracks, grain boundaries, pores wider than a cell or transport after a reaction, any of which can carry far more in a real film. The potential searched the windows, dropping any hop in which the gas reacts, and it alone shows that a path joins up. DFT converged those of its tops that could be the highest, and their rivals, and then relaxed to both sides of the highest. A ring is a loop of the film's bonds at that top. The gas is followed in straight lines from the top to the minima on both sides, and may cross the smallest ring well before or after the top, which counts only if that ring is still whole. A larger ring is also named if one was found around the gas at the top. A top's lowest vibration is taken for the one along the path, and is left out. The gas's vibrations are harmonic, with the film held. One whose force constant is negative or under 0.05 eV/Å² is listed as soft, and is raised to that wherever it's used. The film's strain energy is that of its atoms as they stand, with the gas taken away, minus the relaxed film's. Two of the film's atoms count as bonded up to 0.33 Å beyond their covalent radii's sum, but not a metal to a metal, Si or Ge, nor two cations that only share an edge. A bond is listed as broken or made only if their distance also changes by more than 0.5 Å.", "cells_with_a_value": 2, "doubts": ["Some of these results are doubtful; see the notes after them."], "median_barrier_to_permeation_eV": {"r²SCAN+rVV10": 1.25, "rev-vdW-DF2": 1.45, "PBE0-D3(BJ)": 1.21, "r²SCAN": 1.62}, "methods_with_dispersion_agree_on_that": {"on_the_sign": true, "spread_eV": 0.24, "as_a_percent_of_r²SCAN+rVV10's": 19}, "median_barrier_to_diffusion_eV": {"r²SCAN+rVV10": 1.26, "rev-vdW-DF2": 1.33, "PBE0-D3(BJ)": 1.19, "r²SCAN": 1.24}, "r²SCAN+rVV10's_medians_with_the_gas's_zero-point_energy_eV": {"permeation": 1.29, "diffusion": 1.26}, "rough_permeability": {"about": "By transition-state theory at each cell's highest top alone: (kT/h) × (q_top/q_gas) × exp(−E/kT) × L²/(3V) ÷ RT. E is the barrier to permeation with no zero-point energy, L the path's repeat and V the cell's volume. q_top is the partition function of the gas's vibrations there, less the lowest, and q_gas the free ideal gas's in a unit volume, both from the bottoms of their wells. Every method takes r²SCAN+rVV10's vibrations. For a dilute gas, the flux through a film is this times the difference in pressure, divided by the thickness. It leaves out other paths and tops, tunnelling, the film's own motion and any change in the film on heating. It's therefore uncertain by a power of ten at best, and by many where the barrier is high, the film is cold or the cells differ.", "median_log10_of_mol_per_m_s_Pa": {"25 °C": {"r²SCAN+rVV10": -37.7, "rev-vdW-DF2": -41.1, "PBE0-D3(BJ)": -37.0, "r²SCAN": -43.9}, "200 °C": {"r²SCAN+rVV10": -29.6, "rev-vdW-DF2": -31.7, "PBE0-D3(BJ)": -29.1, "r²SCAN": -33.5}, "400 °C": {"r²SCAN+rVV10": -25.4, "rev-vdW-DF2": -26.9, "PBE0-D3(BJ)": -25.1, "r²SCAN": -28.2}}, "r²SCAN+rVV10's_in_each_cell": {"25 °C": [-52.5, -22.8], "200 °C": [-39.1, -20.0], "400 °C": [-32.2, -18.5]}}, "by_cell": {"cell 1": {"search": "The potential tried 72 windows and relaxed 21 hops among 16 sites, in 19,994 force calls. The path repeats after 11.3 Å. DFT was run at 4 of its 6 tops, and at 3 of rival paths.", "highest_top": {"energy_above_the_free_gas_eV": {"r²SCAN+rVV10": 2.1, "rev-vdW-DF2": 2.38, "PBE0-D3(BJ)": 2.02, "r²SCAN": 2.49}, "r²SCAN+rVV10": {"it_is": "a converged saddle", "zero-point_energy_above_the_free_gas's_eV": 0.04, "gas's_wavenumbers_per_cm": [150, 210, 330, 340, 470, 530, 1310, 2360], "gas's_bonds_Å": [1.171, 1.172], "nearest_contacts_Å": "C···H 1.91, C···H 2.00, O···H 2.03, O···H 2.05, O···H 2.07, O···H 2.13", "gas's_Bader_charge": -0.13, "from_its_centre_to_the_untouched_film's_nearest_atom_Å": 1.41, "film's_largest_move_Å": "H 1.15", "film's_strain_energy_eV": 1.01, "film's_bonds_changed": "none", "gas's_atoms_from_its_centre_Å": "C -0.02 0.01 0.06; O 0.49 1.06 -0.10; O -0.48 -1.07 0.06", "film's_atoms_within_4_Å_of_that_centre": "H 0.07 -0.60 -1.85; H 0.85 -0.35 1.72; H -0.08 1.14 -2.06; H -2.20 -0.49 1.04; N -2.13 0.49 1.28; C -0.12 0.17 -2.58; H 2.56 -0.84 -0.01; H -0.22 -2.23 -1.59; Si 0.85 0.78 2.63; H -0.30 -2.73 1.37; Si -2.85 1.59 0.11; N 0.70 2.45 2.14; C 2.86 -1.88 -0.23; N -2.72 1.34 -1.62; C 0.60 -2.92 -1.77; H 2.86 1.22 -1.72; Si -1.91 0.32 -3.02; Si -0.34 3.47 1.15; N -0.53 0.52 3.68; Si -2.14 0.72 3.01; Si 1.49 0.31 -3.47; C 0.39 -3.57 1.25; C -1.97 3.23 0.34; Si 2.30 -2.30 -2.04"}}, "barrier_to_diffusion_eV": {"r²SCAN+rVV10": 1.67, "rev-vdW-DF2": 1.79, "PBE0-D3(BJ)": 1.57, "r²SCAN": 1.63}}, "cell 5": {"search": "The potential tried 71 windows and relaxed 20 hops among 13 sites, in 17,724 force calls. The path repeats after 11.3 Å. DFT was run at 1 of its 6 tops, and at 1 of rival paths.", "highest_top": {"energy_above_the_free_gas_eV": {"r²SCAN+rVV10": 0.4, "rev-vdW-DF2": 0.53, "PBE0-D3(BJ)": 0.4, "r²SCAN": 0.76}, "r²SCAN+rVV10": {"it_is": "a converged saddle", "zero-point_energy_above_the_free_gas's_eV": 0.03, "gas's_wavenumbers_per_cm": [80, 80, 140, 260, 610, 620, 1350, 2410], "gas's_bonds_Å": [1.164, 1.173], "nearest_contacts_Å": "O···H 2.18, C···H 2.38, O···H 2.46, O···H 2.49, O···H 2.49, O···N 2.62", "gas's_Bader_charge": -0.05, "from_its_centre_to_the_untouched_film's_nearest_atom_Å": 1.66, "film's_largest_move_Å": "H 0.75", "film's_strain_energy_eV": 0.37, "film's_bonds_changed": "none", "gas's_atoms_from_its_centre_Å": "C 0.00 0.00 -0.01; O 0.96 -0.33 -0.57; O -0.96 0.33 0.58", "film's_atoms_within_4_Å_of_that_centre": "H 1.51 -0.39 1.54; H -0.54 -2.19 0.76; H -0.52 0.26 -2.49; H -2.51 0.85 -1.30; N 0.29 0.73 -2.87; C 1.95 -1.30 1.94; C -0.42 -3.09 0.16; N -1.69 -1.44 -2.28; H -0.85 1.95 2.42; H -1.24 -0.99 2.95; H 2.96 1.75 0.10; Si 0.53 2.39 -2.62; Si -2.96 -0.29 -2.11; Si -1.40 -3.05 -1.47; H 0.84 2.02 2.95; C 1.19 3.49 -1.20; C -0.20 2.04 3.30; Si 0.75 -2.25 3.09; H 2.61 -0.94 2.75; Si 3.19 -2.22 0.86"}}, "barrier_to_diffusion_eV": {"r²SCAN+rVV10": 0.84, "rev-vdW-DF2": 0.88, "PBE0-D3(BJ)": 0.82, "r²SCAN": 0.85}, "the_step_across_that_top_in_r²SCAN+rVV10": {"gas's_move_Å": 2.8, "film's_largest_move_Å": 0.4, "smallest_ring_found_that_the_gas_passes_through": "Si₁₀C₆N₄", "top_above_the_minima_on_its_two_sides,_at_the_relaxations'_settings_eV": [0.73, 0.29]}}}, "notes_on_the_results": {"doubts": ["The gas broke up or bonded to the film in 190 of the learned potential's 720 relaxations to a site. Those runs are left out. Many starts force it into tight places, so that share isn't a likelihood. Such a reaction could hold it more tightly, or carry it through in another form. A path also has to go round any hop in which it reacts, which can make the barrier far higher.", "There is no value in cells 2, 3 and 4. The learned potential found no endless path on which the gas that it was shown stays whole, so DFT had none to try.", "A cell with no path may be one of the higher ones, which would leave the medians too low.", "In r²SCAN+rVV10 the gas reacts with the film on its way down from cell 1's highest top. That top is still counted, but the gas wouldn't stay whole on that path."]}, "run_times": ["r²SCAN+rVV10 relaxation and vibrations of the free gas, in VASP (3 atoms): 608 s on 16 vCPUs (Intel Xeon).", "single points in r²SCAN+rVV10, then rev-vdW-DF2, then r²SCAN, then PBE0-D3(BJ), in VASP, 14 runs (3 to 135 atoms): 222 to 1,603 s each on 16 vCPUs (AMD EPYC, Intel Xeon).", "r²SCAN+rVV10 relaxation of the film alone, in VASP, 6 runs (132 atoms): 229 to 448 s each on 16 vCPUs (AMD EPYC).", "the search for sites and paths with the learned potential PET-MAD-S 1.6, 5 runs (135 atoms): 1,537 to 3,856 s each on 16 vCPUs (AMD EPYC).", "r²SCAN+rVV10 relaxation of the gas at a site, in VASP, 13 runs (135 atoms): 174 to 674 s each on 16 vCPUs (AMD EPYC, Intel Xeon).", "r²SCAN+rVV10 search for the saddle at a top, in VASP, 9 runs (135 atoms): 709 to 1,337 s each on 16 vCPUs (AMD EPYC, Intel Xeon).", "r²SCAN+rVV10 relaxations from both sides of the highest top, in VASP, 2 runs (135 atoms): 1,007 to 2,724 s each on 16 vCPUs (AMD EPYC, Intel Xeon).", "single points in r²SCAN+rVV10, in VASP, 7 runs (132 atoms): 221 to 338 s each on 16 vCPUs (AMD EPYC, Intel Xeon).", "r²SCAN+rVV10 vibrations of the gas in the held film, in VASP, 7 runs (135 atoms): 885 to 1,302 s each on 16 vCPUs (AMD EPYC, Intel Xeon)."]}